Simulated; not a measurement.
{"formula": "LiCe2Br8", "space_group": "C2/m", "property": "altermagnetism and spin splitting", "method": {"name": "r²SCAN+rVV10", "program": "dft", "known_error": "Its classing of a given order agreed with a second analysis for all 137 antiferromagnets in our tests, so it is as sure as the calculated order and structure."}, "notes": ["These values belong to the calculated collinear order, which may well not be the real one, and another order would have others.", "The remaining notes are on the crystal's structure and ground state.", "r²SCAN leaves the 4f electron of trivalent Ce at the Fermi level, which can make an insulator a metal. A partly filled 4f shell has several states in r²SCAN, and a calculation can end in one that is up to 0.1 eV per atom above the lowest.", "Without a U, r²SCAN+rVV10 can turn an insulating oxide or halide with moments into a metal.", "r²SCAN+rVV10 can give a metal moments that are too large, or that the real one lacks, and can choose the wrong order."], "caution": "The crystal's structure or ground state is in some doubt; see the notes after the results.", "structure": {"cell": {"a": 19.624, "b": 4.048, "c": 8.082, "beta": 92.74}, "sites": [["Li", "2a", 0, 0, 0], ["Ce", "4i", 0.3478, 0, 0.6943], ["Br", "4i", 0.0988, 0, 0.5153], ["Br", "4i", 0.1402, 0, 0.0319], ["Br", "4i", 0.2667, 0, 0.3262], ["Br", "4i", 0.491, 0, 0.7814]], "relaxed_in": "r²SCAN+rVV10", "starting_structure": "a calculated one from the Alexandria database"}, "values": {"is_altermagnet": false, "largest_spin_moment_within_a_sphere_μB": 0.56}, "ground_state": {"method": "r²SCAN+rVV10", "program": "dft", "energy_above_hull_meV_per_atom": 27, "magnetic_order": "antiferromagnetic", "kind_of_order_is_decided_in_this_method": false}, "notes_on_the_results": {"notes": ["In the calculated order, spins are parallel out to 4.05 Å, and opposed in all of the Ce–Ce pairs at 5.25 Å and in all at 6.71 Å. The real crystal's pattern can be another.", "It isn't an altermagnet, since an inversion takes one spin's atoms to the other's, which makes the two spins' bands the same at every k-point. None of the orders that were searched is one.", "The remaining notes are on the crystal's structure and ground state.", "The crystal's relaxation moved far from the starting structure.", "The magnetic order is undecided, since the lowest states are too close to rank with confidence.", "The ground state's Fermi level lies about 0.1 eV above a gap of about 0.3 eV, with 1 electron between them for every 11 atoms."]}}